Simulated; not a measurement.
{"formula": "AgF2", "space_group": "Cmce", "property": "band gap and magnetic moments under pressure", "method": {"name": "r²SCAN, from cells of slightly less and more volume with the shape and atoms relaxed, at 0 K", "program": "dft", "known_error": "In our tests of r²SCAN on nine mostly stiff crystals without moments, the gap's dE/d ln V was on average 1.0 eV from the measured one and its dE/dP 7 meV per GPa, though a soft crystal's error per GPa can be many times that, and those tests say nothing of a magnet's slopes."}, "notes": ["The remaining notes are on the crystal's structure and ground state.", "r²SCAN can choose the wrong magnetic order, or give one to a crystal that really has none."], "caution": "Some of these results are doubtful; see the notes after them.", "structure": {"cell": {"a": 5.654, "b": 5.721, "c": 5.174}, "sites": [["Ag", "4a", 0, 0, 0], ["F", "8e", 0.25, 0.1473, 0.25]], "relaxed_in": "r²SCAN", "starting_structure": "a calculated one from the Materials Project"}, "values": {"gap_slope_with_pressure_meV_per_GPa": -12.8, "gap_slope_with_log_volume_eV": 0.63, "least_direct_gap_slope_with_log_volume_eV": -0.11, "log_moment_slope_with_log_volume": -0.32, "hydrostatic_bulk_modulus_GPa": 49.5}, "ground_state": {"method": "r²SCAN", "program": "dft", "energy_above_hull_meV_per_atom": 0, "band_gap_eV": 0.8, "magnetic_order": "antiferromagnetic"}, "notes_on_the_results": {"notes": ["With 2% less and more volume (steps of 0.02 in ln V), and the shape and atoms relaxed, in the same magnetic order, the pressure changes by +1.07 and −0.91 GPa, which is a bulk modulus of 49.5 GPa. Each 1% of volume changes a by 0.19%, b by 0.63% and c by 0.17%.", "The r²SCAN gap changes by −13 meV when squeezed and by +12 meV when stretched, so dE/d ln V is 0.63 eV and dE/dP is −12.8 meV per GPa.", "The least direct gap changes by +2 meV when squeezed and by −3 meV when stretched, so its dE/d ln V is −0.11 eV and its dE/dP is 2.2 meV per GPa.", "The integral of the spin density's size, which is 0.25 μB per atom, changes by +0.63% when squeezed and by −0.66% when stretched, so d ln m/d ln V is −0.32.", "A slope of under 1 eV in the volume is within the method's error, so even its sign is unsure.", "The remaining notes are on the crystal's structure and ground state.", "The crystal's relaxation began in space group P2_1/c with 6 atoms in the primitive cell, and ended within 0.03 Å of the higher symmetry of space group Cmce.", "Without a U, the gap in r²SCAN of a compound with moments on an open d shell can be several times too narrow."]}, "run_times": {"this_property": ["r²SCAN relaxation in a fixed cell, 7 runs (6 atoms, 450 k-points, spin-polarised): from 10 s (1 step) to 22 s (4 steps) on 16 vCPUs (AMD EPYC), summing to 1.9 min.", "r²SCAN single point with band energies, 3 runs (6 atoms, 450 k-points, bands at 150 k-points, spin-polarised): 10 to 16 s each on 16 vCPUs (AMD EPYC), summing to 40 s.", "Together these used 41 vCPU-minutes."]}}